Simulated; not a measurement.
{"formula": "Gd4O4(BO3)Cl", "space_group": "P2_1/c", "property": "relaxed structure and formation energy", "method": {"name": "r²SCAN", "program": "dft", "known_error": "On oxides and halides in our tests, it missed measured formation enthalpies by 0.07 eV per atom and volumes by 1% on average. Its competing phases and elements may have used any of our builds. Put on one zero, their energies agreed within 0.13 meV per atom in nine of ten, but about one magnetic run in fifty ended in another state."}, "notes": ["A learned potential took the relaxation's first steps, and DFT finished it. No distortion of lower symmetry was looked for, except any that an order of spins or orbitals brings, so the crystal may be unstable against one.", "The hull is built from a list of measured and predicted phases of these elements, in the same method. Most of those were relaxed by a learned potential and then loosely by DFT, which in a few left the potential's cell as it was.", "A label such as Gd1 counts that element's sites, in the structure's order.", "Our list of phases has no other structure of this formula, so none was compared.", "The gap in r²SCAN is typically 20 to 30% too narrow, by our tests.", "r²SCAN can choose the wrong magnetic order, or give one to a crystal that really has none."], "structure": {"cell": {"a": 8.747, "b": 8.135, "c": 12.479, "beta": 121.14}, "sites": [["Gd", "4e", 0.0745, 0.1376, 0.4212], ["Gd", "4e", 0.0807, 0.6176, 0.4122], ["Gd", "4e", 0.3002, 0.1262, 0.7811], ["Gd", "4e", 0.3187, 0.6143, 0.7807], ["B", "4e", 0.3679, 0.1302, 0.0867], ["O", "4e", 0.0403, 0.1224, 0.5969], ["O", "4e", 0.0694, 0.6225, 0.5922], ["O", "4e", 0.1769, 0.1169, 0.2811], ["O", "4e", 0.1924, 0.6369, 0.2757], ["O", "4e", 0.2785, 0.1144, 0.9585], ["O", "4e", 0.3847, 0.2155, 0.6359], ["O", "4e", 0.4283, 0.5059, 0.6615], ["Cl", "4e", 0.3836, 0.6441, 0.0348]], "relaxed_in": "r²SCAN", "before_relaxation": {"source": "a calculated one from the Materials Project", "space_group": "P2_1/c", "cell": {"a": 8.806, "b": 8.191, "c": 12.554, "beta": 121.15}, "sites": [["Gd", "4e", 0.0747, 0.1357, 0.4203], ["Gd", "4e", 0.0817, 0.6178, 0.413], ["Gd", "4e", 0.3003, 0.1278, 0.7803], ["Gd", "4e", 0.3169, 0.6157, 0.7798], ["B", "4e", 0.3687, 0.1279, 0.086], ["O", "4e", 0.0408, 0.1227, 0.5959], ["O", "4e", 0.0662, 0.6241, 0.5924], ["O", "4e", 0.1763, 0.1165, 0.2797], ["O", "4e", 0.1929, 0.6356, 0.2758], ["O", "4e", 0.2803, 0.1121, 0.9578], ["O", "4e", 0.3874, 0.2177, 0.6354], ["O", "4e", 0.4267, 0.5092, 0.6603], ["Cl", "4e", 0.3821, 0.6386, 0.0327]]}}, "values": {"formation_energy_eV_per_atom": -3.504, "energy_above_hull_meV_per_atom": 0, "cohesive_energy_eV_per_atom": 6.85, "band_gap_eV": 4.52, "gap_is_direct": true, "least_direct_gap_eV": 4.52, "density_g_per_cm3": 6.88, "volume_Å3_per_atom": 14.62, "magnetic_order": "antiferromagnetic", "kind_of_order_is_decided_in_this_method": true, "net_moment_μB_per_formula_unit": 0.0, "dimensions_of_bonding": 3, "is_polar": false, "nearest_neighbours_Å": {"B–O": 1.37, "Gd–O": 2.23, "Gd–Cl": 2.93}, "neighbours": {"Gd1": "7 O at 2.28 to 2.72 Å and 1 Cl at 3.26 Å [distorted GdO₇Cl cube]", "Gd2 and Gd3": "6 O at 2.25 to 2.42 Å and 1 Cl at 2.99 to 3.14 Å [more O from 3.16 Å]", "Gd4": "5 O at 2.23 to 2.39 Å and 2 Cl at 2.93 and 3.21 Å", "B": "3 O (2 at 1.37 and 1 at 1.38 Å)", "O1, O3 and O4": "4 Gd at 2.25 to 2.37 Å", "O2": "4 Gd at 2.23 to 2.34 Å", "O5": "1 B at 1.38 Å and 3 Gd (1 at 2.32, 1 at 2.42 and 1 at 2.57 Å)", "O6": "1 B at 1.37 Å and 3 Gd (1 at 2.39, 1 at 2.40 and 1 at 2.72 Å)", "O7": "1 B at 1.37 Å and 2 Gd at 2.31 and 2.32 Å", "Cl": "5 Gd at 2.93 to 3.26 Å"}, "shortest_distances_of_other_pairs_Å": {"Gd–B": 2.99, "Gd–Gd": 3.59}, "lowest_mixture_of_other_formulas": [{"formula": "Gd2O3", "space_group": "Ia-3", "share_of_atoms": 0.385, "formation_energy_eV_per_atom": -3.722, "structure_is_from": "the Materials Project"}, {"formula": "GdBO3", "space_group": "C2/c", "share_of_atoms": 0.385, "formation_energy_eV_per_atom": -3.31, "structure_is_from": "the Materials Project"}, {"formula": "GdOCl", "space_group": "P4/nmm", "share_of_atoms": 0.231, "formation_energy_eV_per_atom": -3.379, "structure_is_from": "the Materials Project"}], "energy_above_that_mixture_meV_per_atom": -19}, "notes_on_the_results": {"notes": ["Through its 5 to 7 O and 1 to 2 Cl, each Gd shares edges with 7 to 11 Gd and 0 to 1 B, and corners with 1 to 4 Gd and 0 to 3 B. Through its 3 O, B shares an edge with 1 Gd, and corners with 6 Gd.", "The formation energy is relative to ferromagnetic hcp Gd, α-rhombohedral B, O₂ molecules and Cl₂ molecules.", "The relaxed crystal is itself among the listed phases, one from the Materials Project, and the Materials Project or the COD lists a sample in its space group.", "The band gap is direct, at the zone-boundary point k = (0, 0, 0.5). The valence bands are as high at the zone-boundary point k = (0.5, 0, 0), to within 0.01 eV. The conduction bands are as low at Γ, to within 0.01 eV. Here k is in the reciprocal axes of the conventional cell."]}, "run_times": {"relaxation_and_ground_state": ["The learned potential PET-OMat, first guess at the structure, which DFT may not use (52 atoms): 13 s on 4 vCPUs (AMD EPYC).", "r²SCAN single point, 76 runs (spin-polarised): from 17 s (52 atoms, 18 k-points, light settings) to 1.7 min (52 atoms, 60 k-points) on 16 vCPUs, summing to 48 min.", "r²SCAN relaxation (52 atoms, 18 k-points, spin-polarised, 6 steps): 50 s on 16 vCPUs (AMD EPYC).", "r²SCAN single point with band energies, 2 runs (52 atoms, 60 k-points, spin-polarised): 3.7 min (bands at 60 k-points) and 3.8 min (bands at 43 k-points) on 16 vCPUs (AMD EPYC).", "Together these used 15 vCPU-hours."]}}